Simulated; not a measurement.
{"formula": "BaTiO3", "space_group": "R3m", "property": "point defect", "of": {"defect": "Nb on Ti's site"}, "method": {"name": "HSE06 supercell at one k-point, with the atoms relaxed from where r²SCAN left them after a search in PBEsol, and corrected for its size, with r²SCAN's changes of energy in a larger supercell of 130 atoms", "program": "VASP 6.6.1, with our DFT code for the band gap and the permittivities, and pydefect 0.10.1 for the correction", "known_error": "Twenty donors' levels were 0.13 eV from measured ones on average, but the eight deeper than 0.1 eV were 0.3 off and the worst 1.2; those tests had no larger supercell and no relaxation in the hybrid."}, "notes": ["Charges from +1 to −1 were calculated, in a supercell of 60 atoms whose images lie 9.8 Å apart. There, at one mean-value k-point, away from Γ, VASP relaxed ten defect structures with PBEsol, and then, with r²SCAN, the best at each charge that the defect held. A relaxation stops, often at its first step in the second functional, once it is predicted to gain under 4 meV more in the first or 8 meV in the second, and that gain is counted. One that runs out of steps may have up to 50 meV left. The size correction (after Kumagai and Oba) uses a static permittivity of 24 to 46 by axis.", "Where Nb has a partly filled d or f shell, its levels are less sure, since its starting structures and spins are r²SCAN's, and a hybrid too can misplace such a shell.", "Only the nearest neighbours are listed, so longer bonds may be left out.", "In such a compound of Ti, HSE06's gap may be too wide as well as too narrow, and the levels' depths err with it.", "The remaining notes are on the crystal's structure and ground state.", "The gap in r²SCAN is typically 20 to 30% too narrow, by our tests."], "caution": "Some of these results are doubtful; see the notes after them.", "structure": {"cell": {"a": 5.68, "c": 6.994}, "sites": [["Ba", "3a", 0, 0, 0], ["Ti", "3a", 0, 0, 0.4865], ["O", "9b", 0.1635, 0.8365, 0.3496]], "relaxed_in": "r²SCAN", "starting_structure": "a measured one from the Crystallography Open Database"}, "values": {"host_band_gap_eV": 4.2, "stable_charges": [1, 0], "further_charges_may_be_stable": true, "transition_levels": [{"charges": "+1/0", "above_valence_band_eV": 3.4, "below_conduction_band_eV": 0.8}], "capture_of_a_carrier": {"charge_before": 0, "captures": "hole", "zero_phonon_line_eV": 3.4, "relaxation_energy_eV": 0.81, "mean_phonon_energy_meV": 78, "huang_rhys_factor": 10.3, "classical_barrier_to_nonradiative_capture_eV": 2.06, "emission_peak_if_radiative_eV": 2.59, "emission_width_at_300_K_eV": 0.62}}, "ground_state": {"method": "r²SCAN", "program": "our DFT code", "energy_above_hull_meV_per_atom": 0, "magnetic_order": "none"}, "notes_on_the_results": {"notes": ["VASP then relaxed the perfect cell and two of the defect's structures in HSE06, on the same lattice. The perfect cell's atoms moved by up to 0.03 Å, which gained 0.13 eV, and the defect's structures were given the same moves beforehand. The valence-band top is the perfect cell's highest level, moved by r²SCAN's step from its k-point to the true top. The gap of 4.20 eV is HSE06's by our DFT code on r²SCAN's structure, plus the 0.24 eV by which relaxing widened it at the cell's k-point.", "With r²SCAN, VASP also relaxed the states that are stable or nearly so in a larger supercell, of 130 atoms whose images lie 12.7 Å apart, and corrected them likewise. That changed their energies by +0.01 eV at +1 and −0.09 eV at 0. HSE06 wasn't run in that cell, and its energies at those charges are given the same changes. A still larger cell might move a level by up to as much again, either way.", "As the Fermi level rises through the gap, the defect's charge goes from +1 to 0. (+1/0) lies 3.40 eV above the valence-band top and 0.80 eV below the conduction-band bottom. No negative state was found to be stable in the gap (but no starting structure put a second electron into the first one's distortion).", "Counting from the valence-band top, the study from r²SCAN's energies, in HSE06's gap of 3.96 eV on r²SCAN's structure, has (+1/0) at 3.54 eV. That study's energy at a charge of 0 isn't plain r²SCAN's, whose self-interaction tends to spread a carrier. The trapped electron's energy is taken from its orbital, as calculated in the same structure without that carrier. Not all of that study's levels are settled.", "At a charge of +1, it has 6 O at 1.94 to 2.09 Å, where Ti had 6 O at 1.84 to 2.20 Å. At a charge of 0, with one unpaired electron and 77% of the atoms' spin on one Ti, it has 6 O at 1.95 to 2.09 Å, where Ti had 6 O at 1.84 to 2.20 Å.", "The defect's own relaxation in HSE06 gained 0.03 eV at +1 and 0.11 eV at 0. With self-interaction taken out, the study in r²SCAN traps an electron 0.42 eV from the conduction-band bottom, at a charge of 0. Methods can differ by half an eV or more on such a carrier, even on one structure.", "At a charge of 0 the defect can capture a hole from the valence-band top, which frees 3.40 eV. The atoms then move, by 1.6 amu^½ Å in mass-weighted distance, and give 0.81 eV to phonons, so the emission peaks at 2.59 eV. Of that relaxation, 0.19 eV is the correction for the cell's size, mostly for the ions' polarisation beyond it. The motion and its forces are only those within the cell. By the forces that set off that motion, the phonons' mean energy is 78 meV, and so the Huang–Rhys factor is 10. That makes the band 0.59 eV wide at half its height in the cold, and 0.62 eV at 300 K. The two states' parabolas cross 2.1 eV up, which is the classical barrier to capture without light. Any error in HSE06's gap passes into these energies. Stiff modes rule the phonons' mean energy, so the Huang–Rhys factor is a lower bound. In our one test, HSE06 put the emission of C in GaN 0.6 eV too low."]}, "run_times": {"this_property": ["Our DFT code, r²SCAN single point, 2 runs (5 atoms): 6 s (128 k-points) and 8 s (9×9×9 k-mesh) on 4 vCPUs (AMD EPYC).", "Our DFT code, HSE06 single point with band energies (5 atoms, 128 k-points, bands at 2 k-points): 14 s on 16 vCPUs (AMD EPYC).", "Our DFT code, r²SCAN single point with band energies (5 atoms, 250 k-points, bands at 4 k-points): 6 s on 4 vCPUs (AMD EPYC).", "Our DFT code, r²SCAN DFPT Γ-point phonons, permittivity and Born charges with their ground state (5 atoms, 128 k-points, 128-point k-mesh for the density and further k-points of its own for the field's response): 19 s on 4 vCPUs (AMD EPYC).", "pydefect, finite-size charge corrections, 19 runs: 2 to 3 s each on 4 vCPUs, summing to 42 s.", "Its runs, timed or not, include those on the perfect crystal, and the semilocal search for the defect's structures."]}}